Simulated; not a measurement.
{"formula": "RbB5O6(OH)4·2H2O", "space_group": "Aea2", "property": "refractive index and optical absorption", "method": {"name": "r²SCAN+rVV10 by independent particles, moved to HSE06's gap, without excitons, local fields, phonons or spin–orbit coupling", "program": "dft", "known_error": "In our tests on 54 crystals with direct gaps over 1.2 eV, it missed the refractive index measured below the gap by 3% on average, while Abbe numbers were about a quarter too high, and absorption near the edge was often only half the measured."}, "notes": ["Local fields would lower the index and the absorption most for light polarised perpendicular to its layers. In our tests on four layered semiconductors, that index less the one within the layers was 0.2 to 0.6 too high, so a large birefringence may be half the real one, and a small one many times too small or of the wrong sign.", "The onsets share the error of HSE06's gap. In our tests on 19 crystals other than halides to which it gave over 6 eV, HSE06 missed the measured gap, mostly an edge of absorption, by 0.65 eV on average, and was usually too narrow.", "The remaining notes are on the crystal's structure and ground state.", "The gap in r²SCAN+rVV10 is typically 20 to 30% too narrow, by our tests."], "structure": {"cell": {"a": 11.217, "b": 10.896, "c": 9.091}, "sites": [["Rb", "4a", 0, 0, -0.0015], ["H", "8b", -0.0052, 0.2405, 0.2633], ["H", "8b", 0.016, 0.1454, 0.6573], ["H", "8b", 0.1689, 0.3282, 0.2289], ["H", "8b", 0.2566, 0.1843, 0.1458], ["B", "4a", 0, 0, 0.4051], ["B", "8b", 0.1866, 0.4048, 0.8112], ["B", "8b", 0.2014, 0.0543, 0.5013], ["O", "8b", 0.0233, 0.3241, 0.2464], ["O", "8b", 0.0657, 0.4134, 0.8104], ["O", "8b", 0.0813, 0.0707, 0.5002], ["O", "8b", 0.223, 0.1139, 0.0933], ["O", "8b", 0.2425, 0.3262, 0.7174], ["O", "8b", 0.2445, 0.4727, 0.4062]], "relaxed_in": "r²SCAN+rVV10", "starting_structure": "a measured one from the Crystallography Open Database"}, "values": {"refractive_index_at_long_wavelengths": 1.46, "electronic_permittivity": 2.14, "refractive_index_at_589_nm": 1.47, "refractive_index_at_589_nm_by_polarisation": {"along a": 1.5, "along b": 1.46, "along c": 1.45}, "birefringence_at_long_wavelengths": 0.045, "birefringence_at_589_nm": 0.047, "abbe_number": 87, "onset_of_direct_absorption_at_1_per_μm_eV": 8.18, "onset_above_band_gap_eV": 0.68, "onset_of_direct_absorption_at_10_per_μm_eV": 9.51, "direct_absorption_at_589_nm_per_μm": 0, "efficiency_of_an_ideal_solar_cell_0.5_μm_thick_by_direct_absorption_percent": 0.0}, "ground_state": {"method": "r²SCAN+rVV10", "program": "dft", "energy_above_hull_meV_per_atom": 6, "magnetic_order": "none"}, "notes_on_the_results": {"notes": ["Every transition is moved up by 1.30 eV, which makes the least direct gap 7.50 eV, as in HSE06. That is also its band gap.", "The transition across r²SCAN+rVV10's least direct gap, at Γ, is forbidden or nearly so: its Kane energy 2|p|²/m is under 0.01 eV. The first transition at that point whose mean Kane energy is 1 eV or more lies 1.00 eV higher.", "Direct absorption that is under 1 per μm, but can still matter in a thick piece, begins at the least direct gap of 7.50 eV.", "Some polarisation reaches 1 per μm at 8.10 eV, and at 8.22 eV all of them do, a spread of 0.12 eV. By axis, it is first reached at 8.10 eV along a, 8.22 eV along b and 8.17 eV along c.", "Up to 14 eV, the mean ε₂, smoothed, has peaks of 1.8 at 9.8 eV and 2.2 at 10.6 eV."]}, "run_times": {"this_property": ["HSE06 single point with band energies (52 atoms, 8 k-points, bands at 3 k-points): 52 s on 16 vCPUs (AMD EPYC).", "r²SCAN+rVV10 single point with independent-particle optics, 2 runs (52 atoms, 32 k-points): 44 s (1 k-point for the optics, 94 empty bands) and 4.5 min (139 empty bands) on 16 vCPUs (AMD EPYC).", "Together these used 97 vCPU-minutes."]}}